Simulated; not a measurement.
{"formula": "MnCo5Zn2", "space_group": "I4/mmm", "property": "orbital make-up of the electronic states", "method": {"name": "r²SCAN, with Löwdin's projections of the states", "program": "our DFT code", "known_error": "In our tests on 61 crystals, our DFT code and VASP agreed within 0.05 eV on a centre and 1 point on a share nine times in ten, but another choice of orbitals often changes a share by 10 to 60% of itself, and typically moves a centre by 0.1 eV, or by 0.3 for an early metal's d and 0.7 for a metal's p."}, "notes": ["Our DFT code projects the states on free atoms' orbitals, made orthogonal by Löwdin's method, and our own script averages over energy, so counts and shares are approximate.", "A shell's centre is the mean energy of the middle 80% of its filled states, over all its element's atoms, and its marks are the means around their 10% and 90% points. Its count includes its share of the bonds, so a formally empty shell has one too.", "In our tests against measurement (in arXiv:1505.05245 and arXiv:2007.11150), r²SCAN put the d states of Zn and Cd 1.6 to 3.2 eV too high.", "Energies are from the Fermi level, and states are counted down to −12 eV, or −17 for Zn 3d. A shell may have gaps between its marks, so its centre is a mean and needn't be a level. Weight in a distant band can pull a mark far out, and the centre too.", "Densities of states are of both spins, and are converged to about 5%, except beside narrow peaks and in dips. Those at the Fermi level are averaged over about 0.1 eV, so beside a steep edge they take in its tail.", "The rest of the states lies in shells that aren't named, such as most elements' outer s, or in no orbital, as between the atoms. Most metals' empty p shells aren't projected on, so their neighbours' counts and shares take in part of that weight.", "The remaining notes are on the crystal's structure and ground state.", "r²SCAN puts the magnetic metals Cr, Fe and Co too low in energy beside many of their compounds, so one that has been made can seem unstable, most of all where that element is among its competing phases.", "r²SCAN can give a metal moments that are too large, or that the real one lacks, and can choose the wrong order."], "structure": {"cell": {"a": 4.051, "c": 11.364}, "sites": [["Mn", "2a", 0, 0, 0], ["Co", "2b", 0, 0, 0.5], ["Co", "8g", 0, 0.5, 0.1199], ["Zn", "4e", 0, 0, 0.25]], "relaxed_in": "r²SCAN", "starting_structure": "a calculated one from the Alexandria database"}, "values": {"filled_shells": {"Mn 3d": {"electrons_per_atom": 5.8, "centre_eV": -2.11, "lower_mark_eV": -4.3, "upper_mark_eV": -0.7}, "Co 3d": {"electrons_per_atom": 7.9, "centre_eV": -2.36, "lower_mark_eV": -4.5, "upper_mark_eV": -0.6}, "Zn 3d": {"electrons_per_atom": 10.0, "centre_eV": -7.27, "lower_mark_eV": -7.6, "upper_mark_eV": -6.6}}, "states_at_the_fermi_level_per_eV_per_atom": 0.44, "mean_states_per_eV_per_atom_in_ranges_from_the_fermi_level": {"−1.5 to 0 eV": 1.3, "−0.3 to 0 eV": 0.71, "0 to 0.3 eV": 0.36, "0 to 1.5 eV": 0.67}, "shares_at_the_fermi_level_percent": {"Co 3d": 68, "Mn 3d": 9, "Zn 3d": 1, "the rest": 22}, "states_at_the_fermi_level_per_eV_per_atom_of_its_element": {"Mn 3d": 0.32, "Co 3d": 0.48, "Zn 3d": 0.021}}, "ground_state": {"method": "r²SCAN", "program": "our DFT code", "energy_above_hull_meV_per_atom": 67, "magnetic_order": "antiferromagnetic"}, "notes_on_the_results": {"notes": ["Within 1.5 eV of the Fermi level the density of states, per eV and atom and averaged over about 0.1 eV, is highest (2.04) at −0.80 eV. It stays above half of that from −1.53 to −0.43 eV, which reaches beyond those 1.5 eV. Within 1.5 eV of the Fermi level it is lowest (0.27) at the upper end of that range."]}, "run_times": {"this_property": ["Our DFT code, r²SCAN single point with density of states (16 atoms, 243 k-points, 1,536-point k-mesh for the density of states, spin-polarised): 44 s on 16 vCPUs (AMD EPYC)."]}}